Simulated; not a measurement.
{"formula": "C30H20Co2N6O8", "space_group": "P-1", "property": "refractive index and optical absorption", "method": {"name": "r²SCAN+rVV10 by independent particles, moved to HSE06's gap, without excitons, local fields, phonons or spin–orbit coupling", "program": "dft", "known_error": "We have no test on magnets, and in our tests on 54 other crystals with direct gaps over 1.2 eV, it missed the refractive index measured below the gap by 3% on average."}, "notes": ["The onsets share the error of HSE06's gap. In our tests on 44 magnetic insulators of 3d metals, HSE06 missed the measured gap, mostly an edge of absorption, by 0.7 eV on average, and was usually too wide.", "Coordinates of k are in the reciprocal axes of the conventional cell.", "The remaining notes are on the crystal's structure and ground state.", "Without a U, the gap in r²SCAN+rVV10 of a compound with moments on an open d shell can be several times too narrow.", "r²SCAN+rVV10 can choose the wrong magnetic order, or give one to a crystal that really has none."], "caution": "Some of these results are doubtful; see the notes after them.", "values": {"refractive_index_at_long_wavelengths": 1.82, "electronic_permittivity": 3.32, "refractive_index_at_589_nm": 1.88, "refractive_index_at_589_nm_by_polarisation": {"at 40° from c": 1.59, "at 16° from a": 1.92, "at 51° from c": 2.09}, "birefringence_at_long_wavelengths": 0.433, "birefringence_at_589_nm": 0.497, "abbe_number": 17, "onset_of_direct_absorption_at_1_per_μm_eV": 3.25, "onset_above_band_gap_eV": 0.01, "onset_of_direct_absorption_at_10_per_μm_eV": 3.41, "direct_absorption_at_589_nm_per_μm": 0, "efficiency_of_an_ideal_solar_cell_0.5_μm_thick_by_direct_absorption_percent": 1.7}, "structure": {"cell": {"a": 8.927, "b": 8.988, "c": 9.386, "alpha": 100.98, "beta": 109.62, "gamma": 107.91}, "sites": [["Co", "2i", 0.1703, 0.3242, 0.04], ["C", "2i", 0.0621, 0.0125, 0.0859], ["C", "2i", 0.102, 0.5733, 0.8846], ["C", "2i", 0.1757, 0.0257, 0.6856], ["C", "2i", 0.204, 0.9244, 0.5755], ["C", "2i", 0.2286, 0.7432, 0.9028], ["C", "2i", 0.2642, 0.3719, 0.522], ["C", "2i", 0.2937, 0.5015, 0.6491], ["C", "2i", 0.3177, 0.1256, 0.8314], ["C", "2i", 0.3692, 0.923, 0.6087], ["C", "2i", 0.3939, 0.3152, 0.5295], ["C", "2i", 0.4473, 0.603, 0.3386], ["C", "2i", 0.4545, 0.5734, 0.7811], ["C", "2i", 0.4816, 0.1194, 0.8647], ["C", "2i", 0.4887, 0.9803, 0.2464], ["C", "2i", 0.4937, 0.2975, 0.0702], ["O", "2i", 0.0516, 0.4438, 0.1462], ["O", "2i", 0.0516, 0.8849, 0.1255], ["O", "2i", 0.1611, 0.4644, 0.8944], ["O", "2i", 0.165, 0.1581, 0.172], ["N", "2i", 0.3304, 0.238, 0.961], ["N", "2i", 0.4099, 0.7723, 0.9817], ["N", "2i", 0.4164, 0.4761, 0.2171], ["H", "2i", 0.0492, 0.0278, 0.6621], ["H", "2i", 0.0982, 0.8449, 0.4603], ["H", "2i", 0.1417, 0.3151, 0.4165], ["H", "2i", 0.1926, 0.5446, 0.6451], ["H", "2i", 0.2001, 0.7587, 0.7852], ["H", "2i", 0.2062, 0.838, 0.9731], ["H", "2i", 0.3373, 0.6352, 0.3272], ["H", "2i", 0.3714, 0.213, 0.4317], ["H", "2i", 0.3617, 0.9814, 0.224], ["H", "2i", 0.3863, 0.8454, 0.5174]], "relaxed_in": "r²SCAN+rVV10", "starting_structure": "a measured one from the Crystallography Open Database"}, "ground_state": {"method": "r²SCAN+rVV10", "program": "dft", "energy_above_hull_meV_per_atom": 195, "magnetic_order": "antiferromagnetic"}, "notes_on_the_results": {"notes": ["Every transition is moved up by 1.63 eV, which makes the least direct gap 3.25 eV, as in HSE06. That is also its band gap, to within 0.02 eV.", "The transition across r²SCAN+rVV10's least direct gap, at the zone-boundary point k = (0.5, −0.5, 0), is weak: its Kane energy 2|p|²/m is 0.04 eV, as a mean over polarisations. The first transition at that point whose mean Kane energy is 1 eV or more lies 1.52 eV higher.", "Some polarisation reaches 1 per μm at 3.25 eV, but from 3.63 to 3.84 eV none does, and only at 4.11 eV do they all. The first polarisation lies nearly perpendicular to the bc plane and the last at 41° from a, 38° apart. In between, the strongest absorption falls back to 0.00 per μm, at 3.73 eV.", "Up to 10 eV, the mean ε₂, smoothed by 0.1 eV, has peaks of 0.65 at 3.4 eV, 7.4 at 4.9 eV, 1.5 at 5.9 eV and 3.7 at 6.9 eV.", "The shift exceeds the gap that it corrects, so the strength of the absorption near the edge is uncertain. Where that absorption is strong, the index is uncertain too, even at long wavelengths. In a magnet one shift for all transitions is crude, and those within an ion's own shell, which colour many such crystals, are missing. Local fields would lower the index and the absorption most for light polarised perpendicular to its layers. In our tests on four layered semiconductors, that index less the one within the layers was 0.2 to 0.6 too high, so a large birefringence may be half the real one, and a small one many times too small or of the wrong sign.", "A weaker band lies below the main absorption, and the onset at 1 per μm may be either's."]}, "run_times": {"this_property": ["HSE06 single point with band energies (66 atoms, 18 k-points, bands at 7 k-points, spin-polarised): 2.6 min on 32 vCPUs (AMD EPYC).", "r²SCAN+rVV10 single point with independent-particle optics (66 atoms, 80 k-points, 293 bands, k·p interpolation between the k-points, spin-polarised): 8.0 min on 16 vCPUs (AMD EPYC).", "r²SCAN+rVV10 single point with independent-particle optics (66 atoms, 80 k-points, 1 k-point for the optics, 95 empty bands, spin-polarised): 8.5 min on 16 vCPUs (AMD EPYC).", "Together these used 5.8 vCPU-hours."]}}